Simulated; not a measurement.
{"capacitor": "A film of polar (Pca2₁) ZrO₂ (111), 6 cation planes thick, at the polar bulk's lattice, between Ru(0001) electrodes, with 1/2 O added for each outermost cation at the top face", "model": "It's a periodic stack at 0 K, which starts as one domain with abrupt, coherent interfaces, though the search may move their outermost anions. One slab of the electrode joins the film's top to the next image's bottom, which shorts the capacitor. The cell's area is 45.7 Å², each plane has 4 of the film's cations, and the electrodes are strained onto it. Unless a change is named, the film starts stoichiometric, with each face ending in a whole plane of O, one for each outermost cation. Its polar axis is at about 55° to its normal. Polarisation is counted from the cubic fluorite's, with every O kept between its two planes of cations.", "method": "Plane-wave PAW DFT in VASP 6.6.1 at 520 eV, with 4 irreducible k-points, Gaussian smearing of 0.15 eV and no spin. For each face the learned potential PET-MAD proposed structures, from a basin-hopping search of the registry and the outermost atoms' places, at one orientation of the electrode. Where it found several low ones, they were ranked by three DFT steps each, in a film of 4 cation planes whose middle was held as in the bulk. The whole stack's atoms and its third cell vector were then relaxed in r²SCAN+rVV10, with PET-MAD proposing the steps. Every other method is a single point on that structure. A barrier is the distance from the Fermi level to the film's band edge, extrapolated to its outermost cations along the straight line of the electrostatic potential at its middle's atoms, whose slope is the field. In a polar (001) fluorite that line is fitted with a tail from each face, which falls to 31% a plane, so its field is the one that the middle would have without the faces' distortions. r²SCAN+rVV10's edges are those of a crystal that repeats the film's middle, on a Γ-centred mesh and without spin–orbit coupling. Each other method's edges are those, moved by its difference from r²SCAN+rVV10 in the bulk. r²SCAN+rVV10, PBEsol, LDA and RPBE, whose gaps are too small, are each self-consistent in the whole stack, as is TASK, whose gap is wider. The values with HSE06's edges keep r²SCAN+rVV10's potential and Fermi level in the stack. The polarisation is the Berry phase of the crystal that repeats the middle, and the displacement field adds the electrons' response to the film's field, by PBEsol's optical permittivity. A layer's offset is null where it lacks a fifth or more of the bulk's anions. A contact is a pair within 1.2 times the sum of its covalent radii, and isn't a bond where anions lie between two metals.", "known_errors": "These ideal interfaces miss our marks against measured ones, which are rough, oxidised and full of defects. Our 52 barriers with HSE06's edges are a mean of 0.6 eV (28%) off, counting three that we couldn't calculate as wholly wrong, and their changes between electrodes 0.47 eV (94%), with 71% of signs right. In GaN the Fermi level always came out too near the valence band, by up to 1.2 eV. In our own tests, HSE06 in the whole stack differed from its edges alone by a mean of 0.15 eV, and by up to 0.7 (25%). An electrode twice as thick moved two stacks' barriers by up to 0.07 eV (3%), and Quantum ESPRESSO matched VASP's PBEsol barriers to a mean of 0.01 eV (under 1%). The barriers' changes on switching also miss our mark. Eight are a mean of 0.7 eV (130%) from measured ones, which is worse than guessing no change. SrRuO₃'s screening length on BaTiO₃ is 2.1 and 3.4 times two measured ones. An electrode twice as thick moved two stacks' changes by 0.05 eV (14 and 10%). The four built-in voltages that we checked against measurements were a mean of 1.3 V (about 190%) off, and two had the wrong sign. These energies have no measured values to be checked against. Faces of nearly the same energy can have very different barriers, and the search can miss a lower one. Between HfO₂, Hf₀.₅Zr₀.₅O₂ and ZrO₂ on one electrode, beyond the usual shift between those films, 30% of the barriers differed by over 0.25 eV (14% of their mean), and the worst by 2.5 eV, which can reverse the change on switching. So such a difference may come from the face that was found, and not from the film or electrode.", "numerical_checks": {"polarised_upwards": "The relaxation took 5 DFT points, and left a largest force of 0.015 eV/Å. A single point with spin ended with no moment over 0.05 µB. A finer k-mesh moves PBEsol's barriers by up to 0.003 eV (0.1% of its gap), and the voltage across the film from 0.464 to 0.462 V (by 1%).", "polarised_downwards": "The relaxation took 5 DFT points, and left a largest force of 0.017 eV/Å. A single point with spin kept some moments, but changed the energy by under 0.005 eV a cell, which is too little to tell whether the stack is magnetic. A finer k-mesh moves PBEsol's barriers by up to 0.007 eV (0.2% of its gap), and the voltage across the film from 0.178 to 0.175 V (by 1%)."}, "the_film's_bulk": {"lattice": "stress-free", "atoms_in_its_cell": 12, "that_cell's_r²SCAN+rVV10_edges_A": [5.269, 5.059, 5.081], "angles_deg": [90.0, 90.0, 90.0], "gaps_eV": {"r²SCAN+rVV10": 4.39, "PBEsol": 3.83, "LDA": 3.79, "RPBE": 3.93, "TASK": 5.1, "HSE06": 5.53}, "the_polar_phase's_r²SCAN+rVV10_polarisation_across_the_film_uC_per_cm2": 31.7, "its_PBEsol_optical_permittivity": 5.53}, "the_electrodes": {"crystal": "hcp Ru", "face": "Ru(0001)", "r²SCAN+rVV10_bulk_a_b_c_A": [2.699, 2.699, 4.255], "principal_strains_to_fit_the_film_percent": [3.1, 0.4], "atomic_planes": 6, "atoms_in_its_first_plane": {"Ru": 7}}, "on_switching": {"about": "Each polarity has its own lowest interfaces, so these include any change in their bonding or registry, which a real electrode may not follow. The effective screening length is ε₀ times the barrier's change over the displacement field's, and is negative where that bonding outweighs the imperfect screening.", "the_bottom_electrode": {"electron_barrier_with_the_polarisation_pointing_away_less_towards_it_eV": {"r²SCAN+rVV10": -0.21, "PBEsol": -0.19, "LDA": -0.18, "RPBE": -0.18, "TASK": -0.22, "the_methods_agree_in_sign": "yes", "PBEsol_on_a_finer_k-mesh": -0.18}, "r²SCAN+rVV10_effective_screening_length_A": -0.027}, "the_top_electrode": {"electron_barrier_with_the_polarisation_pointing_away_less_towards_it_eV": {"r²SCAN+rVV10": -0.1, "PBEsol": -0.1, "LDA": -0.1, "RPBE": -0.1, "TASK": -0.1, "the_methods_agree_in_sign": "yes", "PBEsol_on_a_finer_k-mesh": -0.1}, "r²SCAN+rVV10_effective_screening_length_A": -0.013}, "built-in_voltage_as_the_top's_electron_barrier_less_the_bottom's_interpolated_to_no_displacement_field_V": {"r²SCAN+rVV10": 0.34, "PBEsol": 0.29, "LDA": 0.3, "RPBE": 0.3, "TASK": 0.4, "the_methods_agree_in_sign": "yes"}, "mean_of_the_two_electron_barriers_upwards_less_downwards_eV": {"r²SCAN+rVV10": -0.05, "PBEsol": -0.04, "LDA": -0.04, "RPBE": -0.04, "TASK": -0.06, "the_methods_agree_in_sign": "too close to tell"}, "energy_polarised_upwards_less_downwards_J_per_m2": {"r²SCAN+rVV10": -0.56, "PBEsol": -0.53, "LDA": -0.54, "RPBE": -0.5, "the_methods_agree_in_sign": "yes", "PBEsol_on_a_finer_k-mesh": -0.52}, "r²SCAN+rVV10_voltage_on_the_top_electrode_that_would_make_both_equally_stable_to_first_order_V": 0.81}, "what_the_change_does": {"about": "These are against the same capacitor with no change. The changed face was searched afresh, so they include any change in its reconstruction or registry, which can outweigh a small change's own effect. The O comes from O₂ at 0 K, with no zero-point energy or correction of the molecule's binding.", "without_the_change": "It stays polar, with 112% of the bulk's polarisation across its middle.", "polarised_upwards": {"outcome": "It stays polar, with 124% of the bulk's polarisation across its middle.", "shift_of_the_top's_electron_barrier_eV": {"r²SCAN+rVV10": 0.36, "PBEsol": 0.32, "LDA": 0.32, "RPBE": 0.33, "TASK": 0.41, "the_methods_agree_in_sign": "yes"}, "energy_of_the_change_eV_for_each_atom_added": {"r²SCAN+rVV10": -3.33, "PBEsol": -3.07, "LDA": -3.48, "RPBE": -2.6, "the_methods_agree_in_sign": "yes", "PBEsol_on_a_finer_k-mesh": -3.06}}, "polarised_downwards": {"outcome": "It stays polar, with 91% of the bulk's polarisation across its middle.", "shift_of_the_top's_electron_barrier_eV": {"r²SCAN+rVV10": 0.49, "PBEsol": 0.42, "LDA": 0.42, "RPBE": 0.42, "TASK": 0.56, "the_methods_agree_in_sign": "yes"}, "energy_of_the_change_eV_for_each_atom_added": {"r²SCAN+rVV10": -2.53, "PBEsol": -2.31, "LDA": -2.71, "RPBE": -1.89, "the_methods_agree_in_sign": "yes", "PBEsol_on_a_finer_k-mesh": -2.32}}}, "polarised_upwards": {"outcome": "It stays polar, with 124% of the bulk's polarisation across its middle.", "between_the_outermost_cation_planes_A": 14.81, "barriers_at_the_bottom_and_top_eV": {"HSE06's edges on r²SCAN+rVV10's line-up": {"for_electrons": [2.1, 2.63], "for_holes": [3.44, 2.91]}, "r²SCAN+rVV10": {"for_electrons": [1.69, 2.22], "for_holes": [2.71, 2.19]}, "PBEsol": {"for_electrons": [1.43, 1.9], "for_holes": [2.4, 1.94]}, "LDA": {"for_electrons": [1.39, 1.86], "for_holes": [2.41, 1.94]}, "RPBE": {"for_electrons": [1.5, 1.97], "for_holes": [2.44, 1.97]}, "TASK": {"for_electrons": [2.03, 2.62], "for_holes": [3.08, 2.49]}, "PBEsol_on_a_finer_k-mesh": {"for_electrons": [1.43, 1.9], "for_holes": [2.4, 1.94]}}, "upward_field_in_the_film_MV_per_cm": {"r²SCAN+rVV10": 3.6, "PBEsol": 3.1, "LDA": 3.1, "RPBE": 3.2, "TASK": 4.0}, "r²SCAN+rVV10_in_the_middle": {"upward_polarisation_of_its_structure_at_no_field_uC_per_cm2": 39.4, "upward_displacement_field_uC_per_cm2": 41.2, "strain_across_the_film_percent": -0.1}, "r²SCAN+rVV10_cation_planes_from_the_bottom": {"height_A": [0.0, 2.98, 5.94, 8.9, 11.85, 14.81], "cations'_offset_above_their_layer's_anions_A": [0.18, 0.21, 0.2, 0.2, 0.2, 0.2], "that_offset_in_the_bulk_A": [0.17, 0.17, 0.17, 0.17, 0.17, 0.17], "states_at_the_Fermi_level_per_eV_and_cation": [0.077, 0.0041, 0.0002, 5.5e-05, 0.001, 0.027], "nearest_phase_of_each_layer": ["polar upwards", "polar upwards", "polar upwards", "polar upwards", "polar upwards", "polar upwards, but distorted"], "cations'_mean_Bader_charge_e": [2.58, 2.68, 2.68, 2.68, 2.68, 2.62]}, "r²SCAN+rVV10_interfaces": {"bottom": {"outermost_cations_to_the_electrode's_first_plane_A": 2.9, "that_plane's_buckling_A": 0.16, "outermost_non-metals'_heights_beyond_those_cations_A": {"O": [0.75, 0.84, 0.87, 1.0]}, "contacts_from_the_film_to_the_electrode": [{"pair": "O–Ru", "per_nm2": 10.9, "shortest_and_mean_A": [1.97, 2.17]}, {"pair": "Zr–Ru", "per_nm2": 30.6, "shortest_and_mean_A": [2.98, 3.42]}], "Bader_charge_of_the_electrode's_nearer_half_e_per_nm2": 1.5, "outermost_non-metals'_mean_Bader_charges_e": {"O": -1.24}, "search": "Of 192 structures relaxed on PET-MAD, no other was distinct and low enough to try in DFT."}, "top": {"outermost_cations_to_the_electrode's_first_plane_A": 3.05, "that_plane's_buckling_A": 0.16, "outermost_non-metals'_heights_beyond_those_cations_A": {"O": [-0.44, 0.82, 0.95, 0.98, 1.17, 1.53]}, "contacts_from_the_film_to_the_electrode": [{"pair": "O–Ru", "per_nm2": 15.3, "shortest_and_mean_A": [1.95, 2.13]}, {"pair": "Zr–Ru", "per_nm2": 28.4, "shortest_and_mean_A": [2.99, 3.51]}], "Bader_charge_of_the_electrode's_nearer_half_e_per_nm2": 2.96, "outermost_non-metals'_mean_Bader_charges_e": {"O": -1.22}, "search": "PET-MAD relaxed 192 structures, and DFT tried 4. In J/m² over the chosen one they had 0.00, 0.14, 0.17, 0.26 in r²SCAN+rVV10, roughly, and 0.00, 0.00, 0.02, 0.09 on PET-MAD."}}, "r²SCAN+rVV10_structure": {"formula": "O50Zr24Ru42", "cell_A": [[-3.504, 6.256, 0.0], [-7.305, 0.0, 0.0], [2.694, 1.56, 31.135]], "only_these_atoms_are_printed": "those from 0.7 Å inside the outermost cations' planes to 3.7 Å outside", "atoms_x_y_z_A": "Ru -5.85 2.97 -2.97; Ru -7.90 4.72 -2.96; Ru -3.84 1.16 -2.93; Ru -6.36 0.38 -2.92; Ru -1.19 2.02 -2.89; Ru -3.30 3.86 -2.84; Ru -5.37 5.61 -2.80; O -7.87 4.49 -1.00; O -1.06 1.63 -0.87; O -5.63 1.05 -0.84; O -3.31 4.20 -0.75; O -5.50 5.36 -0.46; Zr -3.54 6.22 -0.10; Zr -5.21 3.19 -0.07; Zr -7.37 6.23 0.00; Zr -8.98 3.23 0.17; O -3.54 2.00 0.49; O -5.06 5.48 14.18; O -8.64 3.55 14.37; Zr -3.15 4.39 14.69; Zr -6.75 4.29 14.70; Zr -0.97 1.34 14.79; Zr -4.87 1.45 15.03; O -6.79 0.02 15.63; O -2.73 1.54 15.75; O -4.67 3.49 15.79; O -6.93 2.54 15.97; O -7.67 5.38 16.33; Ru -3.60 6.06 17.77; Ru -2.28 1.58 17.80; Ru -4.32 3.39 17.82; Ru -8.86 4.30 17.88; Ru -6.91 2.47 17.91; Ru -4.83 0.62 17.91; Ru -6.35 5.16 17.93"}}, "polarised_downwards": {"outcome": "It stays polar, with 91% of the bulk's polarisation across its middle.", "between_the_outermost_cation_planes_A": 14.79, "barriers_at_the_bottom_and_top_eV": {"HSE06's edges on r²SCAN+rVV10's line-up": {"for_electrons": [2.31, 2.53], "for_holes": [3.2, 2.98]}, "r²SCAN+rVV10": {"for_electrons": [1.9, 2.12], "for_holes": [2.47, 2.26]}, "PBEsol": {"for_electrons": [1.62, 1.8], "for_holes": [2.19, 2.01]}, "LDA": {"for_electrons": [1.58, 1.76], "for_holes": [2.19, 2.01]}, "RPBE": {"for_electrons": [1.68, 1.86], "for_holes": [2.23, 2.05]}, "TASK": {"for_electrons": [2.25, 2.52], "for_holes": [2.83, 2.56]}, "PBEsol_on_a_finer_k-mesh": {"for_electrons": [1.62, 1.79], "for_holes": [2.19, 2.02]}}, "upward_field_in_the_film_MV_per_cm": {"r²SCAN+rVV10": 1.5, "PBEsol": 1.2, "LDA": 1.2, "RPBE": 1.2, "TASK": 1.8}, "r²SCAN+rVV10_in_the_middle": {"upward_polarisation_of_its_structure_at_no_field_uC_per_cm2": -28.9, "upward_displacement_field_uC_per_cm2": -28.1, "strain_across_the_film_percent": 0.0}, "r²SCAN+rVV10_cation_planes_from_the_bottom": {"height_A": [0.0, 2.94, 5.91, 8.87, 11.84, 14.79], "cations'_offset_above_their_layer's_anions_A": [-0.21, -0.16, -0.16, -0.16, -0.15, -0.17], "that_offset_in_the_bulk_A": [-0.17, -0.17, -0.17, -0.17, -0.17, -0.17], "states_at_the_Fermi_level_per_eV_and_cation": [0.1, 0.005, 0.00026, 6.8e-05, 0.00086, 0.017], "nearest_phase_of_each_layer": ["polar downwards, but distorted", "polar downwards", "polar downwards", "polar downwards", "polar downwards", "polar downwards"], "cations'_mean_Bader_charge_e": [2.53, 2.68, 2.68, 2.68, 2.69, 2.65]}, "r²SCAN+rVV10_interfaces": {"bottom": {"outermost_cations_to_the_electrode's_first_plane_A": 2.82, "that_plane's_buckling_A": 0.16, "outermost_non-metals'_heights_beyond_those_cations_A": {"O": [-0.24, 0.67, 0.76, 0.81]}, "contacts_from_the_film_to_the_electrode": [{"pair": "O–Ru", "per_nm2": 6.6, "shortest_and_mean_A": [2.04, 2.08]}, {"pair": "Zr–Ru", "per_nm2": 30.6, "shortest_and_mean_A": [2.99, 3.38]}], "Bader_charge_of_the_electrode's_nearer_half_e_per_nm2": -0.6, "outermost_non-metals'_mean_Bader_charges_e": {"O": -1.28}, "search": "PET-MAD relaxed 192 structures, and DFT tried 4. In J/m² over the chosen one they had 0.01, 0.00, 0.11, 0.26 in r²SCAN+rVV10, roughly, and -0.00, 0.00, 0.07, 0.27 on PET-MAD."}, "top": {"outermost_cations_to_the_electrode's_first_plane_A": 3.19, "that_plane's_buckling_A": 0.26, "outermost_non-metals'_heights_beyond_those_cations_A": {"O": [0.35, 0.82, 1.1, 1.41, 1.79, 2.09]}, "contacts_from_the_film_to_the_electrode": [{"pair": "O–Ru", "per_nm2": 21.9, "shortest_and_mean_A": [2.0, 2.14]}, {"pair": "Zr–Ru", "per_nm2": 24.1, "shortest_and_mean_A": [3.14, 3.57]}], "Bader_charge_of_the_electrode's_nearer_half_e_per_nm2": 5.0, "outermost_non-metals'_mean_Bader_charges_e": {"O": -1.18}, "search": "PET-MAD relaxed 192 structures, and DFT tried 4. In J/m² over the chosen one they had 0.00, 0.06, 0.11, 0.15 in r²SCAN+rVV10, roughly, and 0.00, 0.02, 0.05, 0.10 on PET-MAD."}}, "r²SCAN+rVV10_structure": {"formula": "O50Zr24Ru42", "cell_A": [[-3.504, 6.256, 0.0], [-7.305, 0.0, 0.0], [2.267, -1.89, 31.21]], "only_these_atoms_are_printed": "those from 0.7 Å inside the outermost cations' planes to 3.7 Å outside", "atoms_x_y_z_A": "Ru -8.16 2.17 -2.89; Ru -6.05 0.40 -2.86; Ru -2.84 3.92 -2.84; Ru -5.47 3.01 -2.83; Ru -3.40 1.30 -2.82; Ru -7.60 4.86 -2.78; Ru -4.77 5.84 -2.73; O -5.71 2.81 -0.81; O -7.78 4.56 -0.76; O -4.17 6.09 -0.67; Zr -5.84 4.85 -0.08; Zr -9.68 4.91 -0.05; Zr -7.50 1.91 0.02; Zr -3.99 1.94 0.12; O -2.07 2.68 0.24; O -5.70 0.68 0.55; O -7.37 4.19 14.18; Zr -5.58 3.04 14.71; Zr -1.78 3.00 14.72; Zr -6.89 6.19 14.81; O -5.16 0.92 14.92; Zr -7.22 0.01 14.93; O -5.09 5.03 15.14; O -7.34 2.01 15.61; O -9.82 4.66 15.90; O -2.68 1.66 16.20; O -7.26 5.03 16.59; O -5.21 2.95 16.88; Ru -6.47 1.71 17.86; Ru -3.04 5.37 17.92; Ru -3.54 2.62 17.93; Ru -1.66 0.94 17.98; Ru -5.77 4.58 17.98; Ru -8.38 3.65 18.06; Ru -7.77 6.21 18.12"}}, "run_times": ["r²SCAN+rVV10 relaxation of the film's bulk crystal in VASP (12 atoms): 715 s on 32 vCPUs (AMD EPYC).", "r²SCAN+rVV10, PBEsol, LDA, RPBE, TASK band edges of the film's bulk crystal in VASP (12 atoms): 106 s on 32 vCPUs (AMD EPYC).", "HSE06 band edges of the film's bulk crystal in VASP (12 atoms): 2,530 s on 32 vCPUs (AMD EPYC).", "r²SCAN+rVV10 Berry phases and PBEsol optical permittivity of the film's bulk crystal in VASP (12 atoms): 964 s on 32 vCPUs (AMD EPYC).", "r²SCAN+rVV10 relaxation of an electrode's bulk crystal in VASP (2 atoms): 217 s on 16 vCPUs (AMD EPYC).", "r²SCAN+rVV10 relaxation and single points of a molecule in VASP (2 atoms): 313 s on 16 vCPUs (AMD EPYC).", "search for an interface's structure with the learned potential PET-MAD, 4 runs (78 to 80 atoms): 400 to 532 s each on 32 vCPUs (AMD EPYC, Intel Xeon).", "first relaxation of a capacitor with the learned potential PET-MAD, 15 runs (90 to 116 atoms): 13 to 20 s each on 8 vCPUs (AMD EPYC, Intel Xeon).", "r²SCAN+rVV10 relaxation of a capacitor in VASP, with steps from PET-MAD, 15 runs (90 to 116 atoms): 1,478 to 3,109 s each on 32 vCPUs (AMD EPYC, Intel Xeon).", "r²SCAN+rVV10 single point of a capacitor in VASP, with Bader charges by critic2, 3 runs (114 to 116 atoms): 679 to 1,342 s each on 32 vCPUs (AMD EPYC, Intel Xeon).", "PBEsol, LDA, RPBE single points of a capacitor in VASP, 3 runs (114 to 116 atoms): 1,028 to 1,197 s each on 32 vCPUs (AMD EPYC, Intel Xeon).", "PBEsol single point of a capacitor in VASP, 3 runs (114 to 116 atoms): 749 to 919 s each on 32 vCPUs (AMD EPYC, Intel Xeon).", "r²SCAN+rVV10 single point of a capacitor with spin in VASP, 3 runs (114 to 116 atoms): 1,905 to 2,438 s each on 32 vCPUs (AMD EPYC, Intel Xeon).", "TASK single point of a capacitor in VASP, 3 runs (114 to 116 atoms): 896 to 1,017 s each on 32 vCPUs (AMD EPYC, Intel Xeon).", "r²SCAN+rVV10 band edges and Berry phase of a crystal that repeats the film's middle in VASP, 3 runs (12 atoms): 99 to 125 s each on 32 vCPUs (AMD EPYC)."]}